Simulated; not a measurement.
{"formula": "LaMg5Ga2", "space_group": "Immm", "property": "electric field gradients and quadrupole couplings", "method": {"name": "r²SCAN", "program": "dft", "known_error": "In our tests on 74 crystals, 83 quadrupole couplings of various elements lay typically 10% from the measured ones, and within 25% four times in five, though small ones can be far off."}, "notes": ["The gradients are for atoms at rest. Vzz is the tensor's principal value of largest size. A coupling is the size of eQVzz/h, for the isotope's tabulated quadrupole moment Q (Stone, IAEA, INDC(NDS)-0833, 2021). A site's number counts its element's sites in the structure's order."], "caution": "Some of these results are doubtful; see the notes after them.", "values": {"sites": {"La": {"Vzz_1e21_V_per_m2": 11.5, "asymmetry": 0.05, "isotope": "139La", "quadrupole_coupling_size_MHz": 57.4, "highest_NQR_line_MHz": 12.3}, "Mg1": {"Vzz_1e21_V_per_m2": -1.43, "asymmetry": 0.38, "isotope": "25Mg", "quadrupole_coupling_size_MHz": 6.86, "highest_NQR_line_MHz": 2.0}, "Mg2": {"Vzz_1e21_V_per_m2": -0.63, "asymmetry": 0.07, "isotope": "25Mg", "quadrupole_coupling_size_MHz": 3.02, "highest_NQR_line_MHz": 0.905}, "Ga": {"Vzz_1e21_V_per_m2": -1.35, "asymmetry": 0.16, "Vzz_axis": "along a", "isotope": "69Ga", "quadrupole_coupling_size_MHz": 5.57, "highest_NQR_line_MHz": 2.79}}}, "structure": {"cell": {"a": 4.365, "b": 8.179, "c": 10.327}, "sites": [["La", "2a", 0, 0, 0], ["Mg", "2d", 0.5, 0, 0.5], ["Mg", "8l", 0, 0.1823, 0.3441], ["Ga", "4j", 0.5, 0, 0.2317]], "relaxed_in": "r²SCAN", "starting_structure": "a calculated one from the Alexandria database"}, "ground_state": {"method": "r²SCAN", "program": "dft", "energy_above_hull_meV_per_atom": 29, "magnetic_order": "none"}, "notes_on_the_results": {"notes": ["By Löwdin's projections, Ga's p orbital along the axis of Vzz holds 1.21 electrons, and the two across it 1.20 each on average. These counts move charge from anions to cations, so they compare only between sites with like neighbours, and to about 0.03 electron. In our tests an imbalance of under 0.2 electron followed the gradient poorly.", "At La, Mg1 and Mg2, a coarser mesh of k-points may change the gradient by up to a quarter, or by 0.04 × 10²¹ V/m² where it is small."]}, "run_times": {"this_property": ["r²SCAN single point with electric field gradients, 2 runs (8 atoms): 10 s (1,152 k-points) and 19 s (2,304 k-points) on 16 vCPUs (AMD EPYC).", "r²SCAN single point (8 atoms, 540 k-points): 24 s on 4 vCPUs (AMD EPYC).", "Together these used 9.3 vCPU-minutes."]}}